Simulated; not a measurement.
{"subject": "A step of wet etching: the Si–N bond of SiF₃–NHSiH₃, attacked in water by F⁻, with no further water molecules", "context": "The cluster is a free molecule that stands for one site of silicon nitride, with no lattice to hold it. The etchant is met in ammonium fluoride and buffered HF. Clusters and etchants are crossed systematically, so this needn't be a workable etch, and one step's rate isn't a film's etch rate.", "cluster_smiles": "F[Si:1](F)(F)[NH:2][SiH3]", "etchant_smiles": "[F-:3]", "numbered_atoms": "1 is the centre, 2 leaves it, and 3 or an atom like it attacks. Protons on N, O, S and halogens are free to move, so the names are of the starting forms.", "total_charge": -1, "method": {"search": "A learned potential (OrbMol-v2), with a correction for the solvent that we fitted to DFT, searched at random for the complexes, intermediates and saddles, with protons passing directly or by way of the other molecules. It kept only paths on which the named etchant breaks the named bond, though a water may bind the centre too, and which leave the cluster's other bonds whole. So an attack by another of the molecules, on another bond or on a capping group may be faster. Most of that search ran on a quicker network that we taught to copy the potential, which then refined the lowest. All structures are closed shells, so no path by way of radicals, or of the solid's own electrons and holes, was searched.", "structures_and_vibrations": "B3LYP-D4 in PySCF, in a C-PCM continuum of water with SMD's radii (but at least 2 Å for metals), then converged the lowest candidates, followed each saddle downhill to both its ends by relaxations in short steps, and gave the vibrations, by differences of its forces. Its basis is def2-SVP on H to F, and def2-TZVP on heavier atoms without the main groups' f functions, with diffuse functions on N, chalcogens and halogens. Every structure, vibration and energy here is from DFT or beyond. ", "energies": "Final energies are single points by PySCF, in the def2-TZVPD basis with density fitting, in SMD's continuum of water at 25 °C, with SMD18's radii for Br and I and at least 2 Å for each metal. Elements past Kr have def2's scalar-relativistic core potentials, and there is no other relativity, no spin–orbit coupling and no counterpoise correction. The second continuum is C-PCM, with 1.2 times the van der Waals radii (1.32 Å for H, and at least 2.4 Å for metals) and no surface tensions. The values in a vacuum are on the same structures. There most ions with two or more negative charges don't bind their last electrons, which only the basis holds in. CCSD(T) is a composite estimate of its basis limit in a vacuum, with ωB97M-V's solvation energy added: Hartree–Fock in quadruple zeta, MP2's correlation extrapolated from triple and quadruple zeta (both by PySCF), and Psi4's DLPNO-CCSD(T) less its local MP2 in triple zeta, with its normal cut-offs, but for a tight one on pairs and looser ones on triples. The bases are jun-cc-pV(n+d)Z for H, B to F and Al to Cl, cc-pwCVnZ for the d block, and aug-cc-pwCVnZ less its highest diffuse shell for the heavier p block, with core potentials from Cu on. The d block's outer cores and the heavier p block's d shells are correlated, and other cores are frozen. On 14 small reactions of ours, the local approximation was 0.014 eV (0.6% of their mean size) from canonical CCSD(T) on average, and at most 0.04 eV (3%), and bound every complex a little too weakly.", "charges_and_bond_orders": "Charges, Wiberg's bond orders (both in intrinsic atomic orbitals) and frontier levels are ωB97M-V's in SMD. Atoms are numbered by their lines in that point's own structure, and angles are in degrees.", "free_energies": "A free energy adds to each method's energy the zero-point and thermal terms of a rigid rotor and harmonic oscillator, with Grimme's free-rotor entropy for soft modes, at 1 mol/L. Each state is the lowest arrangement that was found for it, with no symmetry number or entropy of conformers, so values are for one bond. Changes of conformer and of hydrogen bonds, the moves of protons away from an intermediate's centre or within the reactants' and products' complexes, and a metal's uptake of water are all taken to be fast.", "barriers_and_rates": "The barrier is the largest rise in free energy along the path, from the separate reactants, their complex, or any intermediate that is reached before that rise's top. B3LYP-D4, with estimated thermal terms, judges which minima off the path are so reached. But where such a minimum seemed deep enough to raise the barrier, and its way in lay within about 30 kJ/mol of that top, ωB97M-V at 25 °C settles it for all methods. Every method's barrier is along the path that is lowest by ωB97M-V, which needn't be its own lowest. Rates are Eyring's, with no tunnelling or recrossing. The continuum is that of pure water at 25 °C at every temperature, which is a rough stand-in for a hot or concentrated bath, and its own entropy is counted in the energy. Bringing molecules together costs a gas's entropy here, so a barrier from the separate reactants probably grows too fast with temperature, by roughly 15 kJ/mol in 100 K, and these rates give no reliable activation energy."}, "known_errors": "These calculations missed their check against measurements, in every method. On 31 measured rates of molecules in water, ωB97M-V's barriers are 13 kJ/mol (17%) off on average, which is over a hundredfold in rate. It orders 49 of 53 clearly different pairs of molecules' rates rightly, but its differences are about as far off as the measured ones are large. Against 19 etch rates of Si, Ge and their compounds, each taken as one site's barrier, it's 27 kJ/mol (30%) off, and orders only 16 of 21 clear pairs rightly, so it doesn't predict selectivities. Its 22 activation energies are 30 kJ/mol (51%) too low on average. No molecule tested an oxidation, fluoride's attack on Si, or any bond of Si or Ge but Si–O, and nothing tested HfO₂, ZrO₂, a low-k film or any III–V compound but AlN. For Si–N bonds, ωB97M-V's barriers are 38 kJ/mol (40%) too low on average against six etch rates of silicon nitride, and they wrongly make it faster than silica in dilute HF. The continuum alone hydrates a small ion too weakly, so with few waters the separate reactants lie too high, by tens of kJ/mol where there are none, and the levels above them are too low. The barrier can still be much higher, with so little water to carry a proton or hydrate the group that leaves. In our own tests, three new searches in place of the one, with an earlier and less thorough way of following them up, moved 102 barriers by 4 kJ/mol (6%) on average, 13 of them by over 10, and by at most 26. Converging and vibrating the structures again in a triple-zeta basis on every atom moved 21 smaller cases' barriers by 1.2 kJ/mol (1.4%) on average, and by at most 4. The forces leave out the grid's response. Adding it, on a finer grid, moved 34 structures' free energies by 0.3 kJ/mol on average (0.4% of a typical barrier), and by at most 3.", "separate_reactants": {"about": "The zero of every level is the cluster alone at 1 mol/L, and the etchant together with its waters at 1 mol/L, each in the continuum.", "cluster": {"centre": "Si2", "centre's_charge": 2.09, "centre's_neighbours": [{"atoms": "Si2–N5", "group": "NH(Si), which leaves", "length_ang": 1.665, "bond_order": 0.86, "charge": -1.22, "hydrogen_bonds_accepted": 0}, {"atoms": "Si2–F1", "group": "F", "length_ang": 1.595, "bond_order": 0.65, "charge": -0.57, "hydrogen_bonds_accepted": 0, "angle_from_the_leaving_atom": 115}, {"atoms": "Si2–F3", "group": "F", "length_ang": 1.59, "bond_order": 0.65, "charge": -0.57, "hydrogen_bonds_accepted": 0, "angle_from_the_leaving_atom": 111}, {"atoms": "Si2–F4", "group": "F", "length_ang": 1.592, "bond_order": 0.65, "charge": -0.57, "hydrogen_bonds_accepted": 0, "angle_from_the_leaving_atom": 113}], "highest_filled_eV": -10.574, "lowest_empty_eV": 0.729, "imaginary_modes_counted_as_real_per_cm": ["52i"]}, "etchant_with_its_waters": {"molecules": "F⁻", "highest_filled_eV": -10.196}}, "mechanism": "associative: the centre takes a new group, and the bond breaks afterwards", "lowest_path_found": [{"point": "the reactants' complex", "molecules": "Si₂H₄NF₃ + F⁻", "free_energy_at_25_C_kJ_per_mol": {"ωB97M-V": -21.7, "PBE0-D3(BJ)": -27.3, "r²SCAN-D4": -32.5, "LC-ωPBE-D3(BJ)": -19.3, "CCSD(T)": -22.7, "ωB97M-V in C-PCM": -23.6}, "energy_without_thermal_terms_by_ωB97M-V_kJ_per_mol": -40.8, "centre": "Si2", "centre's_charge": 2.06, "centre's_neighbours": [{"atoms": "Si2–N5", "group": "NH(Si), which leaves", "length_ang": 1.645, "bond_order": 0.92, "charge": -1.28, "hydrogen_bonds_accepted": 0}, {"atoms": "Si2–F1", "group": "F", "length_ang": 1.599, "bond_order": 0.64, "charge": -0.58, "hydrogen_bonds_accepted": 0, "angle_from_the_leaving_atom": 114}, {"atoms": "Si2–F3", "group": "F", "length_ang": 1.602, "bond_order": 0.64, "charge": -0.58, "hydrogen_bonds_accepted": 0, "angle_from_the_leaving_atom": 114}, {"atoms": "Si2–F4", "group": "F", "length_ang": 1.603, "bond_order": 0.63, "charge": -0.58, "hydrogen_bonds_accepted": 0, "angle_from_the_leaving_atom": 115}], "imaginary_modes_counted_as_real_per_cm": ["12i"]}, {"point": "saddle 1", "what": "Between the two ends of its descents, Si2–F7 forms.", "unstable_mode_per_cm": "108i", "that_mode_mostly_changes": ["Si2–F7"], "free_energy_at_25_C_kJ_per_mol": {"ωB97M-V": -9.2, "PBE0-D3(BJ)": -8.5, "r²SCAN-D4": -16.2, "LC-ωPBE-D3(BJ)": -3.5, "CCSD(T)": -8.8, "ωB97M-V in C-PCM": -10.0}, "energy_without_thermal_terms_by_ωB97M-V_kJ_per_mol": -35.2, "centre": "Si2", "centre's_charge": 2.06, "centre's_neighbours": [{"atoms": "Si2–N5", "group": "NH(Si), which leaves", "length_ang": 1.66, "bond_order": 0.87, "charge": -1.24, "hydrogen_bonds_accepted": 0}, {"atoms": "Si2–F1", "group": "F", "length_ang": 1.599, "bond_order": 0.64, "charge": -0.58, "hydrogen_bonds_accepted": 0, "angle_from_the_leaving_atom": 117}, {"atoms": "Si2–F3", "group": "F", "length_ang": 1.607, "bond_order": 0.62, "charge": -0.59, "hydrogen_bonds_accepted": 0, "angle_from_the_leaving_atom": 109}, {"atoms": "Si2–F4", "group": "F", "length_ang": 1.599, "bond_order": 0.64, "charge": -0.58, "hydrogen_bonds_accepted": 0, "angle_from_the_leaving_atom": 117}, {"atoms": "Si2–F7", "group": "F", "length_ang": 2.78, "bond_order": 0.08, "charge": -0.87, "hydrogen_bonds_accepted": 1, "angle_from_the_leaving_atom": 65}]}, {"point": "intermediate 1", "what": "an adduct", "molecules": "Si₂H₄NF₄⁻", "free_energy_at_25_C_kJ_per_mol": {"ωB97M-V": -115.1, "PBE0-D3(BJ)": -111.0, "r²SCAN-D4": -121.6, "LC-ωPBE-D3(BJ)": -108.6, "CCSD(T)": -116.6, "ωB97M-V in C-PCM": -116.1}, "energy_without_thermal_terms_by_ωB97M-V_kJ_per_mol": -148.4, "centre": "Si2", "centre's_charge": 2.0, "centre's_neighbours": [{"atoms": "Si2–N5", "group": "NH(Si), which leaves", "length_ang": 1.718, "bond_order": 0.77, "charge": -1.2, "hydrogen_bonds_accepted": 0}, {"atoms": "Si2–F1", "group": "F", "length_ang": 1.646, "bond_order": 0.58, "charge": -0.61, "hydrogen_bonds_accepted": 0, "angle_from_the_leaving_atom": 123}, {"atoms": "Si2–F3", "group": "F", "length_ang": 1.713, "bond_order": 0.48, "charge": -0.65, "hydrogen_bonds_accepted": 0, "angle_from_the_leaving_atom": 90}, {"atoms": "Si2–F4", "group": "F", "length_ang": 1.647, "bond_order": 0.58, "charge": -0.61, "hydrogen_bonds_accepted": 0, "angle_from_the_leaving_atom": 124}, {"atoms": "Si2–F7", "group": "F", "length_ang": 1.702, "bond_order": 0.51, "charge": -0.66, "hydrogen_bonds_accepted": 0, "angle_from_the_leaving_atom": 92}]}, {"point": "held point 1", "what": "No lower saddle was found for this part, in which Si2–N5 breaks. In its place this is the structure relaxed with Si2–N5 held apart, from which DFT falls to the bonded side when it's let go.", "force_left_on_that_bond_eV_per_ang": 0.13, "free_energy_at_25_C_kJ_per_mol": {"ωB97M-V": 104.9, "PBE0-D3(BJ)": 107.8, "r²SCAN-D4": 91.4, "LC-ωPBE-D3(BJ)": 126.5, "CCSD(T)": 94.1, "ωB97M-V in C-PCM": 99.8}, "energy_without_thermal_terms_by_ωB97M-V_kJ_per_mol": 88.5, "centre": "Si2", "centre's_charge": 2.21, "centre's_neighbours": [{"atoms": "Si2–N5", "group": "NH(Si), which leaves", "length_ang": 3.816, "bond_order": 0.03, "charge": -1.37, "hydrogen_bonds_accepted": 0}, {"atoms": "Si2–F1", "group": "F", "length_ang": 1.576, "bond_order": 0.68, "charge": -0.56, "hydrogen_bonds_accepted": 0, "angle_from_the_leaving_atom": 179}, {"atoms": "Si2–F3", "group": "F", "length_ang": 1.571, "bond_order": 0.68, "charge": -0.56, "hydrogen_bonds_accepted": 0, "angle_from_the_leaving_atom": 72}, {"atoms": "Si2–F4", "group": "F", "length_ang": 1.572, "bond_order": 0.68, "charge": -0.56, "hydrogen_bonds_accepted": 0, "angle_from_the_leaving_atom": 71}, {"atoms": "Si2–F7", "group": "F", "length_ang": 1.571, "bond_order": 0.68, "charge": -0.55, "hydrogen_bonds_accepted": 0, "angle_from_the_leaving_atom": 73}]}, {"point": "the products' complex", "molecules": "SiF₄ + SiH₄N⁻", "free_energy_at_25_C_kJ_per_mol": {"ωB97M-V": 103.6, "PBE0-D3(BJ)": 107.1, "r²SCAN-D4": 90.7, "LC-ωPBE-D3(BJ)": 125.3, "CCSD(T)": 92.8, "ωB97M-V in C-PCM": 99.9}, "energy_without_thermal_terms_by_ωB97M-V_kJ_per_mol": 87.1, "centre": "Si2", "centre's_charge": 2.21, "centre's_neighbours": [{"atoms": "Si2–N5", "group": "NH(Si), which leaves", "length_ang": 4.281, "bond_order": 0, "charge": -1.38, "hydrogen_bonds_accepted": 0}, {"atoms": "Si2–F1", "group": "F", "length_ang": 1.572, "bond_order": 0.68, "charge": -0.56, "hydrogen_bonds_accepted": 0}, {"atoms": "Si2–F3", "group": "F", "length_ang": 1.577, "bond_order": 0.68, "charge": -0.56, "hydrogen_bonds_accepted": 0}, {"atoms": "Si2–F4", "group": "F", "length_ang": 1.571, "bond_order": 0.68, "charge": -0.56, "hydrogen_bonds_accepted": 0}, {"atoms": "Si2–F7", "group": "F", "length_ang": 1.571, "bond_order": 0.68, "charge": -0.55, "hydrogen_bonds_accepted": 0}]}], "barrier": {"at_25_C_kJ_per_mol": {"ωB97M-V": 220.0, "PBE0-D3(BJ)": 218.8, "r²SCAN-D4": 213.0, "LC-ωPBE-D3(BJ)": 235.0, "CCSD(T)": 210.7, "ωB97M-V in C-PCM": 216.0}, "range_over_the_methods_kJ_per_mol": 24.3, "that_range_as_percent_of_ωB97M-V's_barrier": 11, "by_ωB97M-V_it_runs": "from intermediate 1 to held point 1", "its_parts_by_ωB97M-V_kJ_per_mol": {"energy_in_a_vacuum": 256.0, "the_continuum": -19.1, "zero_point_energy": -11.7, "thermal_enthalpy": 2.9, "minus_T_times_entropy": -8.1}, "the_same_rise_by_the_structures'_B3LYP-D4_kJ_per_mol": 242.4}, "rates": [{"celsius": 25, "barrier_by_ωB97M-V_kJ_per_mol": 220.0, "log10_of_the_rate_per_second_with_1_mol_per_L_of_etchant": {"ωB97M-V": -25.7, "PBE0-D3(BJ)": -25.5, "r²SCAN-D4": -24.5, "LC-ωPBE-D3(BJ)": -28.4, "CCSD(T)": -24.1, "ωB97M-V in C-PCM": -25.0}, "log10_of_the_dilute_rate_constant_from_the_separate_reactants_by_ωB97M-V_L_per_mol_s": -5.6}, {"celsius": 80, "barrier_by_ωB97M-V_kJ_per_mol": 219.1, "log10_of_the_rate_per_second_with_1_mol_per_L_of_etchant": {"ωB97M-V": -19.5, "PBE0-D3(BJ)": -19.4, "r²SCAN-D4": -18.5, "LC-ωPBE-D3(BJ)": -21.8, "CCSD(T)": -18.2, "ωB97M-V in C-PCM": -18.9}}], "net_reaction": {"about": "That bond's reaction with the neutral reagent, between separate molecules in the continuum with no explicit water, each at 1 mol/L but for water, which is pure. Against eight measured equilibria, ωB97M-V's net reactions are 28 kJ/mol (109%) too favourable for the four in which HF replaces a borate's OH, and 6 (47%) off on average for the rest. Against the NBS tables (Wagman et al., J. Phys. Chem. Ref. Data 11, Suppl. 2, 1982), ωB97M-V in SMD hydrates a lone HF 14 kJ/mol (43%) too weakly, and a water 4 kJ/mol (16%) too strongly, which by itself makes the side with HF too high.", "smiles": "F + F[Si](F)(F)N[SiH3] >> F[Si](F)(F)F + N[SiH3]", "free_energy_at_25_C_kJ_per_mol": {"ωB97M-V": -42.2, "PBE0-D3(BJ)": -39.2, "r²SCAN-D4": -49.1, "LC-ωPBE-D3(BJ)": -36.0, "CCSD(T)": -45.0, "ωB97M-V in C-PCM": -45.2}, "energy_without_thermal_terms_by_ωB97M-V_kJ_per_mol": -36.1}, "starts_in_the_search": 11648, "doubts": ["Some of these results are doubtful; see the notes after them."], "series": ["Si–NHSiH₃, with NH₂ or F on the centre, in which what changes is the number of F groups on the centre", "Si–NHSiH₃, with OH or F on the centre, in which what changes is the number of F groups on the centre", "SiF–NHSiH₃, with F or NHSiH₃ on the centre, in which what changes is the number of NHSiH₃ groups on the centre", "SiF₃ bound to N, in which what changes is the group that leaves", "SiF₃ bound to SiH₃ through a bridge, in which what changes is the bridge", "SiF₃–NHSiH₃ with each etchant"], "structures_ang": {"the separate cluster": ["F -2.493 -0.786 0.443", "Si -0.960 -1.150 0.191", "F -0.866 -1.523 -1.352", "F -0.737 -2.488 1.025", "N 0.131 0.044 0.590", "Si 0.981 1.204 -0.412", "H 0.312 0.137 1.595", "H 0.671 2.580 0.040", "H 0.517 0.998 -1.800", "H 2.444 0.985 -0.320"], "the reactants' complex": ["F -0.252 -2.210 1.086", "Si -0.140 -1.499 -0.341", "F -1.407 -2.016 -1.175", "F 1.081 -2.238 -1.071", "N -0.014 0.139 -0.254", "Si 0.165 1.227 1.076", "F -0.060 1.283 -2.501", "H -0.034 0.644 -1.246", "H 1.413 2.023 0.943", "H -0.970 2.184 1.136", "H 0.217 0.463 2.346"], "saddle 1": ["F -1.335 -1.810 1.373", "Si -0.980 -0.301 0.980", "F -2.296 0.190 0.199", "F -1.047 0.515 2.353", "N 0.350 -0.059 0.017", "Si 0.623 0.593 -1.562", "F 1.432 -1.080 2.123", "H 1.150 -0.405 0.603", "H 1.268 -0.413 -2.444", "H -0.680 0.992 -2.142", "H 1.516 1.778 -1.500"], "intermediate 1": ["F -0.051 -1.914 1.817", "Si 0.589 -1.159 0.501", "F -0.855 -1.493 -0.359", "F 1.393 -2.189 -0.501", "N 0.398 0.519 0.186", "Si -0.873 1.294 -0.695", "F 2.031 -0.899 1.369", "H 1.118 1.133 0.564", "H -2.216 1.089 -0.093", "H -0.583 2.753 -0.675", "H -0.950 0.866 -2.116"], "held point 1": ["F 1.751 3.144 0.967", "Si 1.094 1.887 0.279", "F 1.911 0.614 0.702", "F 1.158 2.092 -1.278", "N -0.455 -1.138 -1.455", "Si -1.152 -1.594 -0.004", "F -0.397 1.788 0.763", "H 0.470 -1.543 -1.629", "H -1.504 -3.058 0.195", "H -0.408 -1.300 1.283", "H -2.467 -0.892 0.175"], "the products' complex": ["F 1.561 -2.055 -0.332", "Si 1.188 -0.955 -1.392", "F 1.739 -1.425 -2.792", "F 1.869 0.416 -1.040", "N -1.189 2.021 0.562", "Si -0.958 0.626 1.453", "F -0.370 -0.801 -1.513", "H -1.272 1.871 -0.448", "H 0.301 -0.187 1.198", "H -2.009 -0.465 1.392", "H -0.860 0.954 2.913"]}, "notes_on_the_results": {"doubts": ["The highest point of the climb is held point 1, and no saddle, so the barrier is only a rough one."]}, "run_times": ["search by a learned potential (OrbMol-v2) plus a model of solvation (11 atoms): 731 s on 16 vCPUs (AMD EPYC).", "convergence of saddles, with the descents to their ends, by B3LYP-D4 in C-PCM water, in PySCF, 2 runs (11 atoms): 201 to 278 s each on 4 vCPUs (AMD EPYC).", "relaxation of the lowest candidates by B3LYP-D4 in C-PCM water, in PySCF, 8 runs (1 to 11 atoms): 10 to 227 s each on 4 vCPUs (AMD EPYC, Intel Xeon).", "vibrations by B3LYP-D4 in C-PCM water, in PySCF, 9 runs (2 to 11 atoms): 7 to 262 s each on 4 vCPUs (AMD EPYC).", "search by a learned potential (OrbMol-v2) plus a model of solvation, 4 runs (2 to 10 atoms): 11 to 213 s each on 4 vCPUs (AMD EPYC, Intel Xeon).", "def2-TZVPD single points in PySCF, in four functionals in SMD water, and in ωB97M-V also in C-PCM and a vacuum, 10 runs (1 to 11 atoms): 8 to 168 s each on 4 vCPUs (AMD EPYC, Intel Xeon)."]}